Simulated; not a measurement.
{"formula": "NaClO4·2H2O", "space_group": "P-1", "property": "effective masses", "method": {"name": "r²SCAN+rVV10 without spin–orbit coupling or phonons, as the bare bands' conductivity masses, averaged over each edge's carriers at 300 K", "program": "The DFT code and BoltzTraP2 26.3.1", "known_error": "We have no test on bands as narrow as its holes', whose masses depend strongly on the functional, and whose real carriers often hop as small polarons, while in our tests the electrons' masses of 12 semiconductors were 8% off HSE06's."}, "notes": ["A carrier's mass is the harmonic mean over directions.", "The distance to the next band is the least at one k-point, among the states within 0.1 eV of the edge.", "A density-of-states mass gives the effective density of states at 300 K, and can lie under the conductivity mass where a band isn't parabolic.", "Coordinates of k are in the reciprocal axes of the conventional cell.", "The remaining notes are on the crystal's structure and ground state.", "The gap in r²SCAN+rVV10 is typically 20 to 30% too narrow, by our tests."], "values": {"electron_mass_mₑ": 0.59, "electron_masses_by_direction_mₑ": {"at 20° from c": 0.56, "at 3° from [11−1]": 0.57, "at 11° from [1−10]": 0.63}, "electron_mass_within_layers_mₑ": 0.6, "electron_density_of_states_mass_mₑ": 0.58, "effective_density_of_conduction_states_at_300_K_per_cm3": 1.1e+19, "conduction_bottom_at": "Γ", "distance_to_the_next_conduction_band_eV": 1.88, "hole_mass_mₑ": 19, "hole_masses_by_direction_mₑ": {"at 24° from [1−10]": 11, "at 10° from [11−1]": 25, "at 18° from [1−11]": 44}, "hole_mass_within_layers_mₑ": 16, "hole_density_of_states_mass_mₑ": 16, "effective_density_of_valence_states_at_300_K_per_cm3": 1.6e+21, "valence_top_at": "zone-boundary point k = (0, 0.5, 0.5)", "distance_to_the_next_valence_band_eV": 0.0}, "structure": {"cell": {"a": 6.012, "b": 6.895, "c": 7.399, "alpha": 63.9, "beta": 84.4, "gamma": 68.81}, "sites": [["Na", "2i", 0.2067, 0.1092, 0.0121], ["H", "2i", 0.1463, 0.6947, 0.3107], ["H", "2i", 0.2711, 0.6107, 0.1544], ["H", "2i", 0.4523, 0.1743, 0.6405], ["H", "2i", 0.4478, 0.929, 0.7257], ["Cl", "2i", 0.2218, 0.6451, 0.7242], ["O", "2i", 0.0303, 0.8432, 0.7263], ["O", "2i", 0.1612, 0.7465, 0.1664], ["O", "2i", 0.1542, 0.5675, 0.5929], ["O", "2i", 0.2816, 0.4581, 0.9269], ["O", "2i", 0.4335, 0.7068, 0.6528], ["O", "2i", 0.4529, 0.0439, 0.7661]], "relaxed_in": "r²SCAN+rVV10", "starting_structure": "a calculated one from the Materials Project"}, "ground_state": {"method": "r²SCAN+rVV10", "program": "dft", "energy_above_hull_meV_per_atom": 32, "magnetic_order": "none"}, "run_times": {"this_property": ["r²SCAN+rVV10 single point with band energies, 6 runs (24 atoms, 48 k-points): from 5 s (bands at 1 k-point) to 13 s (bands at 291 k-points) on 16 vCPUs (AMD EPYC), summing to 55 s.", "BoltzTraP2, band interpolation and Boltzmann transport (24 atoms, 8 bands, 585 irreducible k-points): 10 s on 4 vCPUs (AMD EPYC).", "Together these used 15 vCPU-minutes."]}}